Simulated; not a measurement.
{"title": "A matched pair for the selective deposition of Ru: Ru(tmm)(CO)₃, with AcOH as the inhibitor, on oxidised Cu and on SiO₂", "precursor": "Ru(tmm)(CO)₃ [tricarbonyl(trimethylenemethane)ruthenium]", "inhibitor": "AcOH [acetic acid]", "co-reactant": "H₂ [hydrogen]", "series": ["Selective deposition: Ru(tmm)(CO)₃ [tricarbonyl(trimethylenemethane)ruthenium], after AcOH [acetic acid], on two surfaces. The first is each member in turn, and the second is amorphous SiO₂ with 4.1 OH per nm²", "Selective deposition: Ru(tmm)(CO)₃ [tricarbonyl(trimethylenemethane)ruthenium], after each inhibitor, on two surfaces. The first is Cu₂O(100) with 5.6 bridging OH per nm² (a model of copper's native oxide), and the second is amorphous SiO₂ with 4.1 OH per nm²"], "method": "Plane-wave PAW DFT, on periodic slabs. Learned potentials quenched any glass and proposed the poses and paths, and r²SCAN+rVV10 refined the lowest, so it gives the structures, bond lengths and charges. The other functionals' energies are single points on those structures, with hybrids only where the slab has a gap. A lower pose or path may exist, and only a few sorts of first reaction were searched. On a layer those were up to three sorts at what is left of the surface, and one attack on the inhibitor.", "known_errors": "Such calculations failed our test of whether they predict a measured selectivity. A kinetic rule, which we fixed beforehand, turned their energies into a call of growth on one surface, on the other, or with no selectivity. It was right for 22 of 50 published cases (44%), where always saying “no selectivity” is right for 25. Of the 25 selective cases it got 6 and had 3 backwards, and it called 9 of the other 25 selective. Where all the functionals agreed it was right for 19 of 38. On 24 further cases it got 11, as does that same guess. This tests the slabs, the energies and that rule together, and says nothing of any one energy's accuracy. The simpler comparisons of rates that are given here weren't tested themselves, and neither they nor the methods' agreement should be read as a forecast of whether or where a film grows. Each surface is one small, ideal patch, which is taken to stay as it is. A rate is that of the most reactive site that was found, however scarce, so a face with few such sites can seem as reactive as one with many. Steps, grain boundaries, dirt, later reactions, the precursor's decomposition in the gas and the growth of nuclei are left out, so a ratio of first steps' rates isn't a film's selectivity. This method's transition states missed our check against measurements: r²SCAN+rVV10 put 18 of 19, mostly of small molecules on silicon and metals, lower against the gas than experiments do, and was off by 0.38 eV on average (76% of their mean size, or 3.7 decades in a rate at 250 °C), and rev-vdW-DF2 by 0.30 eV (59%). A second check judged r²SCAN+rVV10's mean errors by pass marks that we fixed beforehand. Its measurements are mostly of small molecules, and its desorptions mostly of weakly bound ones, near 200 K. The 55 free-energy barriers to desorption from metals were 22% off, mostly too high, which passes, but is no better than guessing one value for all (rev-vdW-DF2 was 30% off, mostly too low, and misses). Without Au and Ag r²SCAN+rVV10's error is 32%, which would miss. The 31 on bare oxides and graphite were 18% off, which passes (rev-vdW-DF2 was 29% off, and misses). The 20 prefactors of desorption were 1.5 decades off, mostly too high, which only just passes, but is no better than guessing one value for all. The 16 free-energy barriers to a first reaction on metals were 26% off, mostly too low, which misses (rev-vdW-DF2 was 26% off, mostly too low, and misses). The 14 free-energy barriers to a layer's decomposition on metals were 51% off, mostly too high, which misses, and is no better than guessing one value for all (rev-vdW-DF2 was 50% off, and misses). The worst was four times too high, in a perfect layer that left its fragments no free site, and 3 more layers gave no value. The 10 chances that a precursor reacts at a collision were 4.2 decades off, too high in 8, which misses, and is no better than guessing one value for all (rev-vdW-DF2 was 4.0 decades off, too high in 8, and misses). About half of those references are our estimates from the dose that saturates a face, whereas the calculation is for its best site. The 12 chances that H₂ or CH₄ reacts at a collision with a metal were 1.6 decades off, too high in 12, which passes (rev-vdW-DF2 was 1.0 decades off, too high in 10, and passes). The 43 full layers' densities were 27% off, which misses. On metals the outcome was right for 42 of 43 molecules that react on heating, and 18 of 27 that leave whole, which misses. Another 5 of its slowest cases hadn't ended. No rate was checked for a precursor of Mo, Ru or Hf, on a native oxide, or for any precursor on a layer. The SiO₂ slab isn't in its lowest form. The values here count from the slab as it was prepared, unless they say otherwise.", "definitions": "Energies are electronic ones, in eV, with no zero-point term. A binding energy, a top and a reaction energy count from the surface and the molecule apart, and are negative where they lie lower. A reaction's top is its highest saddle, or what stands in for one, and its products may lie higher still. Its barrier is that top above the whole molecule's bound state, as it's given. No barrier was searched between that state and the gas or a path's start, so the desorption barrier is taken as the binding's size. A reaction's values are those of the site where its path was followed, and its product may lie lower at another. A table of the fastest reaction's rates takes each method's own fastest at each temperature. But on a layer each reaction's way in from the gas was followed too, and gives the top where it's the harder step. A layer's loss counts from the intact layer, with any co-reactant apart. It's that of one of the better-held molecules, so a weaker one may go sooner, and the last ones later. A method that has no value for it is given r²SCAN+rVV10's in the fates. Those and the uptakes are a freshly dosed layer's, before any co-reactant. A star marks what is bound to the surface, and ·H a molecule or ligand that has taken up a hydrogen.", "rates": {"about": "Rates are by transition-state theory, from each named method's energies on r²SCAN+rVV10's structures, with a value for each temperature. The spread is the range of the methods' logarithms. rev-vdW-DF2 and optB88-vdW are close kin, so their agreement shows little. Gases are ideal, with their translation, rigid rotation, symmetry number and spin. Calculated vibrations are r²SCAN+rVV10's harmonic ones, of the whole molecule and of the surface's light atoms that it engages. A small imaginary one counts as real, and any under 50 cm⁻¹ is raised to that. Estimated vibrations come from a rule of ours, which turns a gas's rigid motions into soft vibrations and is fitted to calculated ones, so their prefactors are only typical ones. On 919 calculated states, most of them outside that fit, it misses the free energy's thermal part by 12% on average (about 13-fold in a rate at 280 °C), and by far more with bulky ligands, so it's shifted to match a like calculated state where there is one. For a bulky precursor that is bonded or reacting on an insulator's layer, that shift instead comes from fits of ours to how tightly its structure is held, made on about 4,000 calculated states. With each face left out in turn, they miss those states' thermal part by 5% on average (about threefold in a rate at 250 °C). They're less sure in the most crowded states, and at a top that is no saddle. Every site is taken to cover 0.2 nm², to match the calculated one, to ignore its neighbours and to trap each molecule that strikes it while it's empty. Desorption follows from that by detailed balance. “At once” marks a constant over kT/h, about 10¹³ s⁻¹, where this theory fails and no spread is given. A reaction's rate is how fast an unreacted site is converted for good, if that were its only reaction. A product can fall back until its by-product leaves, or until a further step uses it up, which is assumed to take a second. Only the time that a site spends unreacted is counted, so a rate can exceed that step's. A layer's group that leaves as a molecule counts as lost only once it's in the gas. The rate includes the wait for a molecule, so it can't exceed the collisions, and methods that all reach that limit may still differ on the barrier. Tunnelling, other conformers and a weakly bound molecule's free gliding are left out, so the spread isn't the whole error. These are single steps on an ideal face, and not rates of growth.", "celsius": [150, 250, 350], "pressures_Pa": {"precursor": 10, "inhibitor": 100, "co-reactant": 100}}, "surfaces": {"oxidised Cu": {"is": "Cu₂O(100) with 5.6 bridging OH per nm² (a model of copper's native oxide)", "note": "A real native oxide is disordered, can have Cu(II) at its top, and has the metal beneath it. This slab has none of those, and no Cu that lacks a bond.", "slab's_band_edges_from_the_vacuum_eV": {"r²SCAN+rVV10": {"highest_filled": -4.16, "lowest_empty": -3.0}, "HSE06-D3(BJ)": {"highest_filled": -4.9, "lowest_empty": -2.51}}}, "SiO₂": {"is": "amorphous SiO₂ with 4.1 OH per nm²", "note": "This is one patch of 1.5 nm² of one glass, whose sites differ from each other and from other patches'. It has strained small rings, and hollows about 5 Å deep.", "its_form_here": "These are the values of another form of the surface, 0.02 eV below the prepared one in r²SCAN+rVV10, to which it relaxed once a molecule was taken off.", "slab's_band_edges_from_the_vacuum_eV": {"r²SCAN+rVV10": {"highest_filled": -7.92, "lowest_empty": -1.73}, "HSE06-D3(BJ)": {"highest_filled": -8.86, "lowest_empty": -1.55}}}}, "precursor_on_the_clean_surfaces": {"SiO₂": {"cell": "1.45 nm², 101 atoms before the gas, 1×1 k-points and 540 eV", "whole_molecule": {"held_by": "1 hydrogen bond between its O and the face's H", "shortest_distances_Å": {"its O to the face's H": 2.04}, "bader_charge_of_the_bound_molecule_e": 0.04, "binding_energy_eV": {"r²SCAN+rVV10": -0.86, "rev-vdW-DF2": -0.73, "optB88-vdW": -1.06, "HSE06-D3(BJ)": -0.93, "ωB97M-V": -0.89, "spread": "0.33 eV (38%)"}, "vibrations": "calculated", "desorption": {"log10_prefactor_per_second_at_250_C": 17.6, "log10_rate_constant_per_second": {"r²SCAN+rVV10": [8.8, 10.5, 11.6], "rev-vdW-DF2": [10.3, 12.7], "optB88-vdW": [6.3, 8.5, 9.9], "HSE06-D3(BJ)": [7.9, 9.8, 11.0], "ωB97M-V": [8.4, 10.2, 11.4]}}}, "fastest_reaction_by_r²SCAN+rVV10_at_250_C": {"equation": "O–H* + Ru(tmm)(CO)₃ → O–Ru(CO)₃(tmm·H)*", "doubts": ["Some of these results are doubtful; see the notes after them."], "sort": "addition of the face's O–H to its tmm ligand and its Ru", "lengths_at_its_top_Å": {"O–H, parting": 1.51, "H–C, forming": 1.3, "Ru–O, forming": 3.41}, "bader_charge_of_the_gas's_atoms_at_its_end_e": 0.73, "barrier_eV": {"r²SCAN+rVV10": 1.03, "rev-vdW-DF2": 0.96, "optB88-vdW": 0.96, "HSE06-D3(BJ)": 1.05, "ωB97M-V": 1.02, "spread": "0.09 eV (9%)"}, "top_eV": {"r²SCAN+rVV10": 0.17, "rev-vdW-DF2": 0.24, "optB88-vdW": -0.1, "HSE06-D3(BJ)": 0.12, "ωB97M-V": 0.13, "spread": "0.34 eV (200%)"}, "vibrations": "calculated", "log10_prefactor_per_second_at_250_C": 12.0, "notes_on_the_results": {"doubts": ["By r²SCAN+rVV10 at 250 °C its product mostly falls back, so its rate rests on the assumed further step, and would be higher if that is quicker.", "Its reaction energy is that of a lower form of the product, to which no way was calculated."]}}, "other_reactions": [{"equation": "Ru(tmm)(CO)₃ → Ru(tmm)(CO)₂* + CO", "doubts": ["Some of these results are doubtful; see the notes after them."], "r²SCAN+rVV10": {"reaction_energy_with_the_by_product_in_the_gas_eV": 0.93}, "notes_on_the_results": {"doubts": ["Its saddle is very loose, or another motion's."]}}]}}, "inhibitor_on_the_clean_surfaces": {"SiO₂": {"cell": "1.45 nm², 101 atoms before the gas, 1×1 k-points and 540 eV", "whole_molecule": {"held_by": "2 hydrogen bonds between its O and the face's H and 1 hydrogen bond between its H and the face's O", "shortest_distances_Å": {"its O to the face's H": 1.74, "its H to the face's O": 1.82}, "bader_charge_of_the_bound_molecule_e": 0.03, "binding_energy_eV": {"r²SCAN+rVV10": -1.1, "rev-vdW-DF2": -1.05, "optB88-vdW": -1.18, "HSE06-D3(BJ)": -1.12, "ωB97M-V": -1.06, "spread": "0.13 eV (12%)"}, "vibrations": "calculated", "desorption": {"log10_prefactor_per_second_at_250_C": 17.8, "log10_rate_constant_per_second": {"r²SCAN+rVV10": [5.9, 8.2, 9.7], "rev-vdW-DF2": [6.5, 8.7, 10.1], "optB88-vdW": [4.9, 7.4, 9.0], "HSE06-D3(BJ)": [5.7, 8.0, 9.6], "ωB97M-V": [6.4, 8.6, 10.0], "spread": [1.6, 1.3, 1.1]}}}, "fastest_reaction_by_r²SCAN+rVV10_at_250_C": {"equation": "OH* + AcOH → OAc* + H₂O", "sort": "condensation of its O–H with the face's O–H group", "lengths_at_its_top_Å": {"O–H, parting": 1.17, "Si–O, parting": 1.78, "H–O, forming": 1.22, "Si–O, forming": 1.84}, "barrier_eV": {"r²SCAN+rVV10": 1.08, "rev-vdW-DF2": 1.09, "optB88-vdW": 1.15, "HSE06-D3(BJ)": 1.16, "ωB97M-V": 1.15, "spread": "0.08 eV (7%)"}, "top_eV": {"r²SCAN+rVV10": -0.02, "rev-vdW-DF2": 0.04, "optB88-vdW": -0.04, "HSE06-D3(BJ)": 0.04, "ωB97M-V": 0.09, "spread": "0.13 eV"}, "reaction_energy_with_the_by_product_in_the_gas_eV": {"r²SCAN+rVV10": 0.02, "rev-vdW-DF2": 0.08, "optB88-vdW": -0.01, "HSE06-D3(BJ)": 0.03, "ωB97M-V": -0.02, "spread": "0.10 eV"}, "the_same_with_the_product_settled_to_a_lower_form_which_the_rates_do_not_use_eV": {"r²SCAN+rVV10": -0.14, "rev-vdW-DF2": -0.14, "optB88-vdW": -0.2, "HSE06-D3(BJ)": -0.17, "ωB97M-V": -0.16, "spread": "0.06 eV (43%)"}, "vibrations": "calculated", "log10_prefactor_per_second_at_250_C": 12.2}, "log10_rate_of_the_fastest_reaction_per_site_per_second": {"r²SCAN+rVV10": [-0.1, 0.0, 0.0], "rev-vdW-DF2": [-0.7, -0.6, -0.6], "optB88-vdW": [-0.5, 0.1, 0.1], "HSE06-D3(BJ)": [-0.9, -0.6, -0.6], "ωB97M-V": [-1.3, -1.1, -0.9], "spread": [1.2, 1.2, 1.0]}, "other_reactions": [{"equation": "AcOH → OAc* + H*, by O–H scission, opening one of the face's Si–O bonds", "doubts": ["Its top is the highest structure on the lowest way through all that DFT's search calculated, and may be no true saddle.", "Some of these results are doubtful; see the notes after them."], "notes_on_the_results": {"doubts": ["At 250 °C its product mostly falls back.", "Its top has no imaginary vibration among the atoms that were moved, so it's very flat, or needs more of the face to move."]}}]}}, "inhibitor_layers": {"oxidised Cu": {"form": "a layer of C₂H₃O₂ from AcOH, held by O–Cu bonds, in place of some of the face's OH (AcOH + OH* → C₂H₃O₂* + H₂O)", "molecules_in_the_cell": 8, "molecules_per_nm2": 5.6, "height_Å": 3.1, "bonds_to_the_face": {"O–Cu": {"for_each_molecule": 2.0, "mean_Å": 1.87}}, "share_of_the_face_hidden_from_above": 0.91, "widest_opening_from_above_Å": 0.9, "widest_opening_with_one_missing_Å": 2.9, "energy_of_adding_the_first_eV": {"r²SCAN+rVV10": -0.24, "rev-vdW-DF2": -0.17, "optB88-vdW": -0.24, "HSE06-D3(BJ)": -0.31, "spread": "0.14 eV (58%)"}, "loss_by_H₂": {"equation": "C₂H₃O₂* + H₂ → AcOH + H*", "doubts": ["Some of these results are doubtful; see the notes after them."], "top_eV": {"r²SCAN+rVV10": 0.69, "rev-vdW-DF2": 0.82, "optB88-vdW": 0.86, "HSE06-D3(BJ)": 0.74, "spread": "0.17 eV (25%)"}, "reaction_energy_with_the_by_product_in_the_gas_eV": {"r²SCAN+rVV10": 0.54, "rev-vdW-DF2": 0.42, "optB88-vdW": 0.66}, "vibrations": "calculated", "log10_rate_per_molecule_per_second": {"r²SCAN+rVV10": [-5.4, -3.7, -2.6], "rev-vdW-DF2": [-6.9, -4.9, -3.6], "optB88-vdW": [-7.4, -5.3, -3.9], "HSE06-D3(BJ)": [-6.0, -4.2, -3.0], "spread": [2.0, 1.6, 1.3]}, "notes_on_the_results": {"doubts": ["Another proposed path, which might be lower, came to nothing in DFT."]}}}, "SiO₂": {"form": "a layer of C₂H₃O₂ from AcOH, held by O–Si bonds, in place of some of the face's OH (AcOH + OH* → C₂H₃O₂* + H₂O)", "molecules_in_the_cell": 5, "molecules_per_nm2": 3.4, "height_Å": 2.2, "bonds_to_the_face": {"O–Si": {"for_each_molecule": 1.0, "mean_Å": 1.65}}, "hydrogen_bonds": {"the face's O–H to its O": {"for_each_molecule": 0.2, "mean_Å": 1.73}}, "share_of_the_face_hidden_from_above": 0.6, "widest_opening_from_above_Å": 4.5, "widest_opening_with_one_missing_Å": 7.0, "face's_protons_left_in_the_cell": {"O–H": 1}, "energy_of_adding_the_first_eV": {"r²SCAN+rVV10": -0.14, "rev-vdW-DF2": -0.14, "optB88-vdW": -0.2, "HSE06-D3(BJ)": -0.17, "ωB97M-V": -0.16, "spread": "0.06 eV (43%)"}, "loss_by_heat": {"equation": "C₂H₃O₂* + H* → AcOH", "doubts": ["Some of these results are doubtful; see the notes after them."], "top_eV": {"r²SCAN+rVV10": 1.04, "rev-vdW-DF2": 0.92, "optB88-vdW": 0.96, "HSE06-D3(BJ)": 1.13, "ωB97M-V": 1.04, "spread": "0.21 eV (20%)"}, "reaction_energy_with_the_by_product_in_the_gas_eV": {"r²SCAN+rVV10": 1.58, "rev-vdW-DF2": 1.35, "optB88-vdW": 1.54, "HSE06-D3(BJ)": 1.57, "ωB97M-V": 1.6, "spread": "0.25 eV (16%)"}, "vibrations": "calculated", "log10_rate_per_molecule_per_second": {"r²SCAN+rVV10": [0.2, 3.3, 5.2], "rev-vdW-DF2": [2.6, 4.8, 6.3], "optB88-vdW": [0.8, 3.9, 5.8], "HSE06-D3(BJ)": [0.0, 2.8, 4.6], "ωB97M-V": [0.0, 3.3, 5.2], "spread": [2.6, 2.0, 1.7]}, "notes_on_the_results": {"doubts": ["The step C₂H₃O₂* + H* → AcOH uses up a cell's 1 remaining acidic H, so by itself it can take at most 1 of its 5 molecules, and only thins the layer.", "The layer is crowded, in that its weakest molecule gains 0.3 eV less than a lone one in r²SCAN+rVV10. Any one molecule's loss can relieve that, so a fast loss may only thin the layer."]}}, "loss_by_H₂": {"equation": "C₂H₃O₂* + H₂ → AcOH + H*", "doubts": ["Some of these results are doubtful; see the notes after them."], "top_eV": {"r²SCAN+rVV10": 1.58, "rev-vdW-DF2": 1.58, "optB88-vdW": 1.64, "HSE06-D3(BJ)": 1.6, "ωB97M-V": 1.76, "spread": "0.18 eV (11%)"}, "reaction_energy_with_the_by_product_in_the_gas_eV": {"r²SCAN+rVV10": 1.15, "rev-vdW-DF2": 1.04, "optB88-vdW": 1.22, "HSE06-D3(BJ)": 1.04, "ωB97M-V": 1.14, "spread": "0.18 eV (16%)"}, "vibrations": "calculated", "log10_rate_per_molecule_per_second": {"r²SCAN+rVV10": [-16.6, -12.8, -10.3], "rev-vdW-DF2": [-16.5, -12.8, -10.2], "optB88-vdW": [-17.3, -13.4, -10.8], "HSE06-D3(BJ)": [-16.8, -13.0, -10.4], "ωB97M-V": [-18.7, -14.5]}, "notes_on_the_results": {"doubts": ["The layer is crowded, in that its weakest molecule gains 0.3 eV less than a lone one in r²SCAN+rVV10. Any one molecule's loss can relieve that, so a fast loss may only thin the layer."]}}}}, "precursor_on_a_full_layer": {"oxidised Cu": {"cell": "1.43 nm², with 160 atoms in the slab and its layer, 1×1 k-points and a cutoff of 540 eV", "not_searched": ["The layer leaves no site for addition of the face's O–H to its tmm ligand and its Ru.", "The clean face's reaction Ru(tmm)(CO)₃ → C₇H₅O₃Ru* + H*, by C–H scission wasn't searched here."], "whole_molecule": {"held_by": "no bond or hydrogen bond, going by distances", "shortest_distances_Å": {"its C to an inhibitor's H": 2.69}, "height_of_its_Ru_above_the_undisturbed_layer's_highest_heavy_atom_Å": 3.0, "bader_charge_of_the_bound_molecule_e": 0.0, "binding_energy_eV": {"r²SCAN+rVV10": -0.47, "rev-vdW-DF2": -0.37, "optB88-vdW": -0.57}, "vibrations": "estimated", "desorption": {"log10_rate_constant_per_second": {"r²SCAN+rVV10": ["at once", "at once", "at once"], "rev-vdW-DF2": ["at once", "at once", "at once"], "optB88-vdW": [12.1, "at once", "at once"], "HSE06-D3(BJ)": ["at once", "at once", "at once"]}}}, "log10_rate_of_the_fastest_reaction_per_site_per_second": {"r²SCAN+rVV10": [-19.3, -15.7, -13.3], "rev-vdW-DF2": [-20.1, -16.4, -13.8], "optB88-vdW": [-16.3, -13.3, -11.2], "HSE06-D3(BJ)": [-16.5, -13.5, -11.4], "spread": [3.8, 3.1, 2.6]}}, "SiO₂": {"note": "These take the layer as given, though r²SCAN+rVV10 doesn't show it to stay at 150 or 250 or 350 °C.", "cell": "1.45 nm², with 126 atoms in the slab and its layer, 1×1 k-points and a cutoff of 540 eV", "whole_molecule": {"held_by": "no bond or hydrogen bond, going by distances", "shortest_distances_Å": {"its C to an inhibitor's O": 3.03}, "height_of_its_Ru_above_the_undisturbed_layer's_highest_heavy_atom_Å": 0.7, "bader_charge_of_the_bound_molecule_e": 0.01, "binding_energy_eV": {"r²SCAN+rVV10": -0.61, "rev-vdW-DF2": -0.54, "optB88-vdW": -0.8, "HSE06-D3(BJ)": -0.64, "ωB97M-V": -0.66, "spread": "0.26 eV (43%)"}, "vibrations": "estimated", "desorption": {"log10_prefactor_per_second_at_250_C": 17.6, "log10_rate_constant_per_second": {"r²SCAN+rVV10": [11.6, 12.8, "at once"], "rev-vdW-DF2": [12.5, "at once", "at once"], "optB88-vdW": [9.4, 12.0], "HSE06-D3(BJ)": [11.2, 12.4, "at once"], "ωB97M-V": [12.3, "at once"]}}}, "fastest_reaction_by_r²SCAN+rVV10_at_250_C": {"equation": "[C₂H₃O₂]* + Ru(tmm)(CO)₃ → [C₂H₃O₂]Ru(tmm)(CO)₂* + CO, where the inhibitor's group is in square brackets", "doubts": ["Some of these results are doubtful; see the notes after them."], "sort": "an attack at a lone pair of the inhibitor's O", "lengths_at_its_top_Å": {"Ru–C, parting": 2.78, "Ru–O, forming": 2.63}, "barrier_eV": {"r²SCAN+rVV10": 1.86, "rev-vdW-DF2": 1.84, "optB88-vdW": 1.81, "HSE06-D3(BJ)": 1.89, "ωB97M-V": 1.73, "spread": "0.16 eV (9%)"}, "reaction_energy_with_the_by_product_in_the_gas_eV": {"r²SCAN+rVV10": 0.91, "rev-vdW-DF2": 0.96, "optB88-vdW": 0.74, "HSE06-D3(BJ)": 0.88, "ωB97M-V": 0.65, "spread": "0.31 eV (34%)"}, "desorption_barrier_of_the_by_product_eV": {"r²SCAN+rVV10": 0.15, "rev-vdW-DF2": 0.15, "optB88-vdW": 0.23, "HSE06-D3(BJ)": 0.18, "ωB97M-V": 0.17, "spread": "0.08 eV (53%)"}, "vibrations": "estimated", "log10_prefactor_per_second_at_250_C": 13.5, "notes_on_the_results": {"doubts": ["Its saddle wasn't followed down to the reactants and the products."]}}, "log10_rate_of_the_fastest_reaction_per_site_per_second": {"r²SCAN+rVV10": [-15.7, -12.7, -10.7], "rev-vdW-DF2": [-16.3, -13.2, -11.1], "optB88-vdW": [-12.9, -10.5, -8.8], "HSE06-D3(BJ)": [-15.6, -12.6, -10.6]}, "other_reactions": [{"equation": "O–H* + Ru(tmm)(CO)₃ → O–Ru(CO)₃(tmm·H)*", "doubts": ["Some of these results are doubtful; see the notes after them."], "notes_on_the_results": {"doubts": ["At 250 °C its product mostly falls back.", "Its saddle wasn't followed down to the reactants and the products.", "Other bonds changed too, or an inhibitor was pushed up, and the energies include that."]}}]}}, "precursor_on_a_layer_with_one_molecule_missing": {"oxidised Cu": {"cell": "1.43 nm², with 155 atoms in the slab and its layer, 1×1 k-points and a cutoff of 540 eV", "not_searched": ["The clean face's reaction Ru(tmm)(CO)₃ → C₇H₅O₃Ru* + H*, by C–H scission wasn't searched here."], "whole_molecule": {"held_by": "no bond or hydrogen bond, going by distances", "shortest_distances_Å": {"its O to the face's Cu": 2.96}, "height_of_its_Ru_above_the_undisturbed_layer's_highest_heavy_atom_Å": 1.5, "bader_charge_of_the_bound_molecule_e": -0.02, "binding_energy_eV": {"r²SCAN+rVV10": -0.71, "rev-vdW-DF2": -0.56, "optB88-vdW": -0.86, "HSE06-D3(BJ)": -0.71, "spread": "0.30 eV (42%)"}, "vibrations": "estimated", "desorption": {"log10_prefactor_per_second_at_250_C": 17.6, "log10_rate_constant_per_second": {"r²SCAN+rVV10": [10.5, 11.8, 12.7], "rev-vdW-DF2": [12.2, "at once", "at once"], "optB88-vdW": [8.6, 10.3, 11.5], "HSE06-D3(BJ)": [10.4, 11.8, 12.7], "spread": [3.6, null, null]}}}, "fastest_reaction_by_r²SCAN+rVV10_at_250_C": {"equation": "[C₂H₃O₂]* + Ru(tmm)(CO)₃ → [C₂H₃O₂]Ru(tmm)(CO)₂* + CO, where the inhibitor's group is in square brackets", "doubts": ["Some of these results are doubtful; see the notes after them."], "sort": "an attack at a lone pair of the inhibitor's O", "lengths_at_its_top_Å": {"Ru–C, parting": 2.68, "Ru–O, forming": 2.67}, "barrier_eV": {"r²SCAN+rVV10": 2.05, "rev-vdW-DF2": 2.09, "optB88-vdW": 2.1, "HSE06-D3(BJ)": 2.19, "spread": "0.14 eV (7%)"}, "top_eV": {"r²SCAN+rVV10": 1.34, "rev-vdW-DF2": 1.53, "optB88-vdW": 1.24, "HSE06-D3(BJ)": 1.48, "spread": "0.29 eV (22%)"}, "reaction_energy_with_the_by_product_in_the_gas_eV": {"r²SCAN+rVV10": 0.97, "rev-vdW-DF2": 1.12, "optB88-vdW": 0.91, "HSE06-D3(BJ)": 1.01, "spread": "0.21 eV (22%)"}, "desorption_barrier_of_the_by_product_eV": "The products lie under 0.1 eV higher apart than where the path ended, which may be a strained state.", "vibrations": "estimated", "log10_prefactor_per_second_at_250_C": 13.2, "notes_on_the_results": {"doubts": ["Its saddle wasn't followed down to the reactants and the products."]}}, "log10_rate_of_the_fastest_reaction_per_site_per_second": {"r²SCAN+rVV10": [-17.0, -13.9], "rev-vdW-DF2": [-19.3, -15.7, -13.2], "optB88-vdW": [-15.9, -12.9, -10.9], "HSE06-D3(BJ)": [-18.7, -15.2, -12.8]}, "other_reactions": [{"equation": "Ru(tmm)(CO)₃ → Ru(tmm)(CO)₂* + CO", "r²SCAN+rVV10": {"reaction_energy_with_the_by_product_in_the_gas_eV": 1.27}}, {"equation": "O–H* + Ru(tmm)(CO)₃ → O–Ru(CO)₃(tmm·H)*", "doubts": ["Some of these results are doubtful; see the notes after them."], "notes_on_the_results": {"doubts": ["At 250 °C its product mostly falls back.", "Other bonds changed too, or an inhibitor was pushed up, and the energies include that."]}}]}, "SiO₂": {"note": "These take the layer as given, though r²SCAN+rVV10 doesn't show it to stay at 150 or 250 or 350 °C.", "cell": "1.45 nm², with 121 atoms in the slab and its layer, 1×1 k-points and a cutoff of 540 eV", "whole_molecule": {"held_by": "no bond or hydrogen bond, going by distances", "shortest_distances_Å": {"its O to an inhibitor's C": 2.84}, "height_of_its_Ru_above_the_undisturbed_layer's_highest_heavy_atom_Å": 0.1, "bader_charge_of_the_bound_molecule_e": 0.0, "binding_energy_eV": {"r²SCAN+rVV10": -0.65, "rev-vdW-DF2": -0.53, "optB88-vdW": -0.79, "HSE06-D3(BJ)": -0.65, "ωB97M-V": -0.69, "spread": "0.26 eV (40%)"}, "vibrations": "estimated", "desorption": {"log10_prefactor_per_second_at_250_C": 17.6, "log10_rate_constant_per_second": {"r²SCAN+rVV10": [11.2, 12.4, "at once"], "rev-vdW-DF2": [12.6, "at once", "at once"], "optB88-vdW": [9.5, 11.0, 12.1], "HSE06-D3(BJ)": [11.1, 12.4, "at once"], "ωB97M-V": [10.6, 12.0, 12.9], "spread": [3.1, null, null]}}}, "fastest_reaction_by_r²SCAN+rVV10_at_250_C": {"equation": "O–H* + Ru(tmm)(CO)₃ → O–Ru(CO)₃(tmm·H)*", "doubts": ["Some of these results are doubtful; see the notes after them."], "sort": "addition of the face's O–H to its tmm ligand and its Ru", "lengths_at_its_top_Å": {"O–H, parting": 1.6, "H–C, forming": 1.23, "Ru–O, forming": 2.99}, "barrier_eV": {"r²SCAN+rVV10": 1.44, "rev-vdW-DF2": 1.32, "optB88-vdW": 1.26, "HSE06-D3(BJ)": 1.42, "ωB97M-V": 1.42, "spread": "0.18 eV (12%)"}, "top_eV": {"r²SCAN+rVV10": 0.79, "rev-vdW-DF2": 0.79, "optB88-vdW": 0.47, "HSE06-D3(BJ)": 0.77, "ωB97M-V": 0.73, "spread": "0.32 eV (41%)"}, "vibrations": "calculated and estimated", "log10_prefactor_per_second_at_250_C": 12.5, "notes_on_the_results": {"doubts": ["By r²SCAN+rVV10 at 250 °C its product mostly falls back, so its rate rests on the assumed further step, and would be higher if that is quicker."]}}, "log10_rate_of_the_fastest_reaction_per_site_per_second": {"r²SCAN+rVV10": [-10.7, -10.4, -10.7], "rev-vdW-DF2": [-11.3, -11.0], "optB88-vdW": [-7.0, -8.0, -8.0], "HSE06-D3(BJ)": [-10.5, -10.8, -10.1], "ωB97M-V": [-9.9, -9.8, -8.6]}, "other_reactions": [{"equation": "Ru(tmm)(CO)₃ → Ru(tmm)(CO)₂* + CO", "r²SCAN+rVV10": {"reaction_energy_with_the_by_product_in_the_gas_eV": 1.31}}, {"equation": "[C₂H₃O₂]* + Ru(tmm)(CO)₃ → [C₂H₃O₂]Ru(tmm)(CO)₂* + CO, where the inhibitor's group is in square brackets", "doubts": ["Some of these results are doubtful; see the notes after them."], "r²SCAN+rVV10": {"reaction_energy_with_the_by_product_in_the_gas_eV": 0.98}, "notes_on_the_results": {"doubts": ["Its saddle wasn't followed down to the reactants and the products."]}}]}}, "comparison": {"about": "These are calculated steps on ideal slabs, and no forecast of whether or where a film grows, even where the methods agree. A rule that we built on such steps called 22 of 50 published cases of selective deposition rightly (44%), where always saying “no selectivity” gets 25. What follows comes from the same states as the rates above. The precursor's uptake is how often an empty site gains it for at least a second. Where the bound molecule stays that long, every collision is assumed to count, less any that a calculated saddle before that state turns back. Otherwise it's the collisions times the chance of its likeliest reaction that leaves its central atom there. It has a range where a product can fall back or carry that atom off, or where the whole molecule, if it ignored its neighbours, would fill most sites but leaves within a second, as the further step that uses that state up takes a second or no time. Where r²SCAN+rVV10 has a by-product leave within that second, its calculated exit is the further step, and gives no range. By our own criterion the inhibitor stays where a lone molecule takes the layer's form within 100 s at 100 Pa, and then can't return to the gas within a second. A form that loses an H to a metal, or an acidic one to a bare metallic nitride's N or a metal's adsorbed O (whose hop to the metal is assumed), stays instead unless it's over 0.2 eV uphill in free energy, with that H adsorbed or gone as H₂ at 0.1 Pa, and always where we lack the H's energy. The layer is then taken to be complete, unless heat removes one of its molecules, or takes one over the top of a scission on a metal (other than a β hydrogen's), within a second, which may only thin it, and the precursor then has no rate. Nor has it where a form that wouldn't last crosses such a top, or loses one of two fragments other than H, sooner than it returns to the gas. Otherwise, where no form stays the surface is taken to be clean, though a few molecules may still break there, and where only another form does, whose layer wasn't calculated, the precursor has no rate. A layer is full by our own cut-off on what a further molecule gains, and a missing molecule's site is as it was before the inhibitor came. Further bonds, cross-links and reactions of a molecule's leftover ligands are left out, and only a few sorts of loss were searched. A form that has given off a by-product is assumed not to return, though on a hydroxylated oxide it might, by taking a neighbouring OH's proton.", "the_inhibitor's_fate": {"oxidised Cu": {"note": "These leave out its decomposition, which has no calculated rate.", "r²SCAN+rVV10": ["stays", "stays", "stays"], "rev-vdW-DF2": ["stays", "stays", "stays"], "optB88-vdW": ["stays", "stays", "stays"], "HSE06-D3(BJ)": ["stays", "stays", "stays"]}, "SiO₂": {"r²SCAN+rVV10": ["is thinned by heat", "is thinned by heat", "is thinned by heat"], "rev-vdW-DF2": ["is thinned by heat", "is thinned by heat", "is thinned by heat"], "optB88-vdW": ["is thinned by heat", "is thinned by heat", "is thinned by heat"], "HSE06-D3(BJ)": ["stays", "is thinned by heat", "is thinned by heat"], "ωB97M-V": ["is thinned by heat", "is thinned by heat", "is thinned by heat"]}}, "log10_of_the_precursor's_uptake_on_oxidised Cu_over_that_on_SiO₂": {"without the inhibitor": {"r²SCAN+rVV10": ["-3.8 to -0.1", "-2.5 to 0.9", "-2.7 to 2.9"], "rev-vdW-DF2": ["-7.8 to -1.7", "-6.5 to 0.5", "-5.8 to 2.7"], "optB88-vdW": ["-8.6 to -3.0", "-7.8 to -0.5", "-6.4 to 1.8"], "HSE06-D3(BJ)": ["-7.8 to -2.1", "-6.1 to 0.0", "-5.9 to 2.2"], "spread": [4.8, 5.3, 3.7]}}, "at_250_C": {"the inhibitor": "By r²SCAN+rVV10, on oxidised Cu the inhibitor stays, and on SiO₂ it is thinned by heat. On oxidised Cu no rate is given for the layer's loss by heat. On SiO₂ heat removes a better-held molecule of the layer in about 10^-3 s (C₂H₃O₂* + H* → AcOH, +1.6 eV), but that uses up the acidic H, and so only thins it. What that leaves can differ from the calculated gap.", "without the inhibitor": "By r²SCAN+rVV10, on oxidised Cu the precursor is taken up by reacting (Ru(tmm)(CO)₃ → Ru(tmm)(CO)₂* + CO), at about 10^-6 s⁻¹, or at about 10^-3 s⁻¹ if the product of another path (O–H* + Ru(tmm)(CO)₃ → O–Ru(CO)₃(tmm·H)*), which can fall back, is used up at once. On oxidised Cu that reaction may have an easier way than the one that is given, so the rate may be too low. On SiO₂ the precursor is taken up by reacting (O–H* + Ru(tmm)(CO)₃ → O–Ru(CO)₃(tmm·H)*), at about 10^-4 s⁻¹. Its calculated uptake is left undecided between the two by all 4 methods."}}}